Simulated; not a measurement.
{"formula": "RbZn2(BO3)Cl2", "space_group": "R32", "property": "large polarons", "method": {"name": "r²SCAN, by Fröhlich's model and Feynman's solution of it, from the band masses, the Born charges and the vibrations at Γ", "program": "dft", "known_error": "In our tests on six simple semiconductors and halides, the electrons' coupling lay within 20% of the value that follows from measurements in five (listed by Devreese, arXiv:cond-mat/0004497) and was half of it in CuCl (whose measured phonon we took from memory), and holes, edges of d or f bands and compounds of Pb, Bi or Po weren't tested."}, "notes": ["Masses are in electron masses, at the polar phonons' energy from each band edge, and α is the Fröhlich coupling. The model leaves out short-range forces, which can trap a carrier whatever its α.", "Here k is in the reciprocal vectors of the cell that is given.", "The remaining notes are on the crystal's structure and ground state.", "The gap in r²SCAN is typically 20 to 30% too narrow, by our tests."], "caution": "Some of these results are doubtful; see the notes after them.", "values": {"electron_frohlich_coupling": 3.12, "electron_polaron_binding_meV": 114, "electron_polaron_mass_m_e": 0.96, "hole_frohlich_coupling": 7.81, "hole_polaron_binding_meV": null, "hole_polaron_mass_m_e": null, "mean_longitudinal_polar_phonon_meV": 35}, "structure": {"cell": {"a": 4.972, "c": 27.379}, "sites": [["Rb", "3a", 0, 0, 0], ["Zn", "6c", 0, 0, 0.1926], ["B", "3b", 0, 0, 0.5], ["O", "9e", 0.7236, 0, 0.5], ["Cl", "6c", 0, 0, 0.275]], "relaxed_in": "r²SCAN", "starting_structure": "a calculated one from the Open Quantum Materials Database"}, "ground_state": {"method": "r²SCAN", "program": "dft", "energy_above_hull_meV_per_atom": 0, "magnetic_order": "none"}, "notes_on_the_results": {"notes": ["ε∞ is 2.39 and ε₀ is 4.73, and 1/ε∞ − 1/ε₀, as a mean over directions, is 0.206. The longitudinal polar modes that screen most lie between 11 and 161 meV. One mean stands for them only roughly.", "Electrons, at Γ: the conductivity mass is 0.49, and α uses ⟨√m⟩² = 0.49. Summed over the polar modes, α is 3.12, and with a mean phonon of 35 meV the length √(ħ/2mω) is 14.9 Å. The polaron is bound by 114 meV, and its mass is 0.96.", "Holes, at a point near k = (0.33, 0.33, 0.5): the conductivity mass is 2.1, and α uses ⟨√m⟩² = 2.8. Summed over the polar modes, α is 7.81, and with a mean phonon of 33 meV the length √(ħ/2mω) is 6.4 Å. The polaron is bound by 307 meV, and its mass is 290. With the band's anisotropy, the coupling is taken to add to the polaron's mass as α = 10.43 would in a round band. By direction and band, the masses run from about 1.3 to 39 or more, so one mass stands for them only roughly. The polaron's binding and mass count as no value, since so strongly coupled a carrier may well trap itself and hop, which a large polaron's model doesn't describe."]}, "run_times": {"this_property": ["r²SCAN DFPT Γ-point phonons, permittivity and Born charges with their ground state (9 atoms, 49 k-points, further k-points of its own for the field's response): 23 s on 16 vCPUs (AMD EPYC).", "r²SCAN single point with band energies, 2 runs (9 atoms, 49 k-points): 9 s (bands at 1 k-point) and 17 s (bands at 56 k-points) on 4 vCPUs (AMD EPYC).", "r²SCAN single point with band energies (9 atoms, 49 k-points, bands at 197 k-points): 14 s on 16 vCPUs (AMD EPYC).", "Together these used 12 vCPU-minutes."]}}